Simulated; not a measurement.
{"formula": "CdInAlTeSe3", "space_group": "P1", "property": "effective masses", "method": {"name": "r²SCAN+rVV10 without spin–orbit coupling or phonons, as the bare bands' conductivity masses, averaged over each edge's carriers at 300 K", "program": "The DFT code and BoltzTraP2 26.3.1", "known_error": "In our tests against HSE06 with spin–orbit coupling, r²SCAN's mean masses were 8% off for the electrons of 12 semiconductors and 13% off for the holes of nine, which were mostly too light."}, "notes": ["A carrier's mass is the harmonic mean over directions.", "The distance to the next band is the least at one k-point, among the states within 0.1 eV of the edge.", "Spin–orbit coupling on its heavy atoms can change the masses markedly.", "The remaining notes are on the crystal's structure and ground state.", "The gap in r²SCAN+rVV10 is typically 20 to 30% too narrow, by our tests."], "structure": {"cell": {"a": 5.843, "b": 5.911, "c": 7.055, "alpha": 113.46, "beta": 113.93, "gamma": 90.77}, "sites": [["Cd", "1a", 0, 0, 0], ["In", "1a", 0.2298, 0.7407, 0.4887], ["Al", "1a", 0.4851, 0.5159, 0.0021], ["Te", "1a", 0.6182, 0.1656, 0.7202], ["Se", "1a", 0.1085, 0.5888, 0.7422], ["Se", "1a", 0.4045, 0.3848, 0.2546], ["Se", "1a", 0.8311, 0.879, 0.2533]], "relaxed_in": "r²SCAN+rVV10", "starting_structure": "a calculated one from the Open Quantum Materials Database"}, "values": {"electron_mass_mₑ": 0.19, "electron_masses_by_direction_mₑ": {"at 13° from [11−1]": 0.16, "at 14° from [1−10]": 0.2, "at 15° from [111]": 0.22}, "electron_density_of_states_mass_mₑ": 0.18, "effective_density_of_conduction_states_at_300_K_per_cm3": 2e+18, "conduction_bottom_at": "Γ", "distance_to_the_next_conduction_band_eV": 0.92, "hole_mass_mₑ": 0.52, "hole_masses_by_direction_mₑ": {"at 18° from c": 0.21, "at 8° from the normal to the ac plane": 1.2, "at 19° from the normal to the bc plane": 3.2}, "hole_density_of_states_mass_mₑ": 0.92, "effective_density_of_valence_states_at_300_K_per_cm3": 2.2e+19, "valence_top_at": "Γ", "distance_to_the_next_valence_band_eV": 0.19}, "ground_state": {"method": "r²SCAN+rVV10", "program": "dft", "energy_above_hull_meV_per_atom": 27, "magnetic_order": "none"}, "run_times": {"this_property": ["r²SCAN+rVV10 single point with band energies, 5 runs (7 atoms, 4×4×4 k-mesh): from 14 s (bands at 148 k-points) to 27 s (bands at 263 k-points) on 16 vCPUs (Intel Xeon), summing to 96 s.", "BoltzTraP2, band interpolation and Boltzmann transport (7 atoms, 4 bands, 684 irreducible k-points): 13 s on 4 vCPUs (AMD EPYC).", "Together these used 26 vCPU-minutes."]}}